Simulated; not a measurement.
{"material": "amorphous Zr₀.₉Al₀.₁O₁.₉₅ on 3C-SiC", "family": "amorphous insulators on silicon, germanium and other cubic channels", "design": {"channel": "3C-SiC", "host": "Zr", "guest": "Al", "share": 0.1, "nitrogen": 0}, "what": "one cell of amorphous Zr₀.₉Al₀.₁O₁.₉₅", "formula": "Al4Zr31O68", "method": "Quenched from the melt with the learned potential PET-MAD, which also gave the vibrations, and relaxed with its cell in r²SCAN (our DFT code). The gap with vibrations is from one snapshot, so its difference from the gap at rest is noisy. A gap is at Γ. It passes over one filled level for every 20 anions, and up to as many empty ones that are spread over fewer than ten atoms. The optical permittivity is from r²SCAN in VASP.", "check_against_measurements": {"summary": "This method failed its check, against internal photoemission from one group on 12 channels and photoemission from seven groups on silicon. Between channels, a change in the insulator's conduction edge over the channel's valence edge was 0.68 eV off (root mean square), where 0.5 was allowed and predicting no change gives 0.70. A change of insulator was 0.69 eV off for electrons, against 0.64, and 0.87 for holes, against 0.92. Without silica, both were about twice as far off as predicting no change. Against internal photoemission, the conduction edges of insulators other than silica lay 0.5 eV too low on silicon, on average, and 0.5 eV too high on germanium. Barriers for holes were 0.7 eV too high on average, and Al₂O₃'s and HfO₂'s on silicon 0.9 to 2.3 eV too high. Nine of the alloy channels weren't compared, SiGe among them. The channel's gap, which the barrier for electrons subtracts, is unchecked, as are the density, the permittivity and the bonds.", "properties": {}}, "caveats": ["By our own rule, a cell is partly crystallised if its cations' strongest Bragg peak is over half a perfect crystal's. Glassy ones have 0.15 to 0.4 of it, and some lie between.", "The hybrid's gaps of these glasses can miss those of real films by about 2 eV either way. Silica's is 9.9 eV against a measured 8.9 (Afanas'ev and Stesmans, 2000)."], "quench_ps": 14.1, "partly_crystallised": false, "density_g_cm3": 5.188, "optical_permittivity_zz": 4.362, "gap_ev": {"r2scan": 4.375, "hse06": 5.46, "dielectric_dependent_pbe0": 6.029, "dielectric_dependent_pbe0_with_vibrations": 5.649}, "cations": {"Al": {"anions_around": 4.75, "median_bond_angstrom": 1.783}, "Zr": {"anions_around": 6.645, "median_bond_angstrom": 2.126}}, "largest_force_left_ev_angstrom": 0.035, "structure_from_learned_potential": {"lattice_angstrom": [[10.897, 0.0, 0.0], [0.0, 10.897, 0.0], [0.0, 0.0, 10.897]], "sites_fractional": [["O", 0.1437, 0.1008, 0.5287], ["Zr", 0.235, 0.9842, 0.9157], ["Zr", 0.5048, 0.9278, 0.6206], ["O", 0.2434, 0.5676, 0.4537], ["Zr", 0.366, 0.9622, 0.2058], ["O", 0.1167, 0.3207, 0.602], ["O", 0.7251, 0.2807, 0.5039], ["Zr", 0.2553, 0.4581, 0.6303], ["O", 0.3652, 0.4225, 0.7898], ["O", 0.7797, 0.8721, 0.9848], ["Zr", 0.7356, 0.2175, 0.039], ["O", 0.6555, 0.5613, 0.8519], ["O", 0.8533, 0.3618, 0.7234], ["O", 0.0468, 0.6053, 0.2711], ["Zr", 0.731, 0.1977, 0.6745], ["Zr", 0.1038, 0.7419, 0.7675], ["O", 0.2505, 0.6281, 0.707], ["O", 0.1045, 0.4291, 0.11], ["Zr", 0.2113, 0.5116, 0.2769], ["O", 0.2512, 0.055, 0.3166], ["O", 0.8378, 0.5313, 0.1604], ["Zr", 0.6498, 0.1482, 0.3802], ["O", 0.4191, 0.569, 0.2721], ["O", 0.6512, 0.4969, 0.3482], ["O", 0.5034, 0.829, 0.2145], ["O", 0.8176, 0.9042, 0.5489], ["O", 0.6785, 0.2667, 0.2227], ["O", 0.3683, 0.0458, 0.5376], ["O", 0.9846, 0.6248, 0.6907], ["O", 0.5988, 0.3416, 0.7065], ["Zr", 0.0082, 0.5867, 0.068], ["Zr", 0.6457, 0.7673, 0.8693], ["Zr", 0.2712, 0.154, 0.6618], ["O", 0.2749, 0.8299, 0.8239], ["O", 0.6186, 0.0789, 0.5625], ["O", 0.4894, 0.0735, 0.3202], ["O", 0.9097, 0.1318, 0.6834], ["Zr", 0.7419, 0.7424, 0.5474], ["O", 0.0056, 0.2194, 0.2453], ["Zr", 0.5303, 0.4194, 0.8729], ["O", 0.627, 0.6764, 0.0572], ["O", 0.3011, 0.8138, 0.3351], ["O", 0.5134, 0.7587, 0.7323], ["O", 0.7705, 0.7366, 0.7306], ["O", 0.1104, 0.8861, 0.6406], ["Zr", 0.8331, 0.5471, 0.7474], ["Al", 0.3799, 0.2447, 0.0463], ["O", 0.05, 0.879, 0.4241], ["O", 0.5266, 0.8716, 0.9762], ["Zr", 0.0158, 0.2807, 0.7712], ["Zr", 0.5416, 0.4006, 0.216], ["O", 0.1376, 0.4164, 0.8015], ["Zr", 0.6703, 0.8849, 0.1459], ["Zr", 0.9558, 0.9329, 0.0297], ["O", 0.8683, 0.5768, 0.9364], ["Zr", 0.9698, 0.992, 0.5692], ["O", 0.3489, 0.8107, 0.5677], ["O", 0.2551, 0.5984, 0.1145], ["Zr", 0.5948, 0.4226, 0.5335], ["Zr", 0.3561, 0.2036, 0.3844], ["O", 0.7871, 0.7889, 0.2411], ["O", 0.7459, 0.0278, 0.2822], ["O", 0.9815, 0.9549, 0.2167], ["O", 0.7064, 0.1658, 0.8614], ["Zr", 0.8361, 0.5197, 0.3458], ["Zr", 0.4122, 0.7018, 0.0919], ["O", 0.4513, 0.54, 0.5581], ["O", 0.4254, 0.4277, 0.0419], ["Al", 0.37, 0.7104, 0.7787], ["O", 0.8773, 0.1119, 0.0894], ["Zr", 0.0486, 0.257, 0.4292], ["Zr", 0.2254, 0.9194, 0.4712], ["O", 0.0566, 0.8859, 0.8838], ["Al", 0.9023, 0.0857, 0.2615], ["Zr", 0.542, 0.0505, 0.9059], ["Zr", 0.2496, 0.4795, 0.9468], ["O", 0.2347, 0.2845, 0.9927], ["O", 0.1487, 0.1323, 0.7987], ["O", 0.3678, 0.0734, 0.0392], ["O", 0.5149, 0.3106, 0.3948], ["Zr", 0.4083, 0.6808, 0.4383], ["O", 0.0014, 0.7658, 0.1013], ["O", 0.6307, 0.0671, 0.0724], ["Zr", 0.9644, 0.7842, 0.2909], ["O", 0.1106, 0.0581, 0.0363], ["O", 0.5038, 0.2392, 0.939], ["O", 0.9452, 0.4021, 0.4211], ["O", 0.2096, 0.3295, 0.3491], ["Al", 0.7339, 0.5535, 0.0291], ["O", 0.9214, 0.1134, 0.4265], ["O", 0.6217, 0.953, 0.768], ["O", 0.9434, 0.287, 0.9468], ["O", 0.8714, 0.6784, 0.4291], ["O", 0.5719, 0.7941, 0.4913], ["O", 0.296, 0.8489, 0.074], ["O", 0.3841, 0.0491, 0.7819], ["Zr", 0.0655, 0.2374, 0.0722], ["O", 0.4012, 0.6265, 0.9163], ["O", 0.3498, 0.2933, 0.5686], ["O", 0.6622, 0.406, 0.0368], ["O", 0.4004, 0.2711, 0.2057], ["O", 0.7309, 0.5467, 0.578], ["O", 0.1182, 0.62, 0.9213]]}, "structure_after_r2scan": {"lattice_angstrom": [[11.19, -0.352, -0.152], [-0.352, 10.418, 0.06], [-0.152, 0.06, 11.062]], "sites_fractional": [["O", 0.146, 0.0965, 0.5239], ["Zr", 0.2359, 0.9377, 0.9511], ["Zr", 0.5077, 0.9332, 0.6044], ["O", 0.2325, 0.5825, 0.4418], ["Zr", 0.3875, 0.9479, 0.2254], ["O", 0.0652, 0.3526, 0.5714], ["O", 0.7329, 0.3309, 0.4837], ["Zr", 0.2407, 0.4529, 0.5814], ["O", 0.4099, 0.402, 0.8455], ["O", 0.765, 0.9173, 0.9651], ["Zr", 0.7281, 0.2108, 0.0816], ["O", 0.6516, 0.5657, 0.8608], ["O", 0.8265, 0.3586, 0.7417], ["O", 0.0864, 0.6332, 0.232], ["Zr", 0.7088, 0.1797, 0.7056], ["Zr", 0.1064, 0.725, 0.76], ["O", 0.2502, 0.5939, 0.7143], ["O", 0.0841, 0.4109, 0.1451], ["Zr", 0.2131, 0.5094, 0.2585], ["O", 0.2637, 0.0472, 0.3234], ["O", 0.8343, 0.5581, 0.1757], ["Zr", 0.6539, 0.1786, 0.3856], ["O", 0.4015, 0.5752, 0.2812], ["O", 0.6268, 0.5446, 0.3786], ["O", 0.5172, 0.8181, 0.2033], ["O", 0.8396, 0.8753, 0.554], ["O", 0.6763, 0.3287, 0.2405], ["O", 0.3653, 0.0461, 0.5595], ["O", 0.9919, 0.5793, 0.7068], ["O", 0.589, 0.3256, 0.7003], ["Zr", 0.0118, 0.5689, 0.0517], ["Zr", 0.6547, 0.7741, 0.8616], ["Zr", 0.2539, 0.1589, 0.6954], ["O", 0.2715, 0.8249, 0.8092], ["O", 0.6383, 0.0836, 0.5476], ["O", 0.4955, 0.0787, 0.3321], ["O", 0.8761, 0.1275, 0.6907], ["Zr", 0.7409, 0.7395, 0.4766], ["O", 0.0339, 0.1666, 0.24], ["Zr", 0.5766, 0.3796, 0.8835], ["O", 0.6713, 0.7124, 0.0483], ["O", 0.3171, 0.8177, 0.3485], ["O", 0.5215, 0.7745, 0.7252], ["O", 0.7997, 0.7566, 0.7721], ["O", 0.0987, 0.8592, 0.6169], ["Zr", 0.825, 0.5631, 0.7592], ["Al", 0.3652, 0.2299, 0.0769], ["O", 0.0552, 0.8735, 0.3734], ["O", 0.5119, 0.8653, 0.9602], ["Zr", 0.0004, 0.2963, 0.7433], ["Zr", 0.5207, 0.4341, 0.2471], ["O", 0.1973, 0.3428, 0.7534], ["Zr", 0.6867, 0.8787, 0.1439], ["Zr", 0.9441, 0.933, 0.9983], ["O", 0.8659, 0.5728, 0.9438], ["Zr", 0.9755, 0.0016, 0.5953], ["O", 0.3473, 0.7956, 0.5802], ["O", 0.2924, 0.5382, 0.0863], ["Zr", 0.5906, 0.44, 0.5504], ["Zr", 0.3538, 0.1973, 0.4063], ["O", 0.7574, 0.802, 0.3014], ["O", 0.7635, 0.1089, 0.2591], ["O", 0.8962, 0.9342, 0.1816], ["O", 0.6687, 0.1883, 0.8881], ["Zr", 0.8063, 0.4687, 0.3405], ["Zr", 0.4319, 0.6823, 0.0688], ["O", 0.4338, 0.532, 0.5592], ["O", 0.5483, 0.5146, 0.0879], ["Al", 0.3709, 0.7166, 0.7493], ["O", 0.8887, 0.1512, 0.0353], ["Zr", 0.0546, 0.2503, 0.4121], ["Zr", 0.2131, 0.9107, 0.4693], ["O", 0.058, 0.8642, 0.8742], ["Al", 0.9115, 0.063, 0.281], ["Zr", 0.5179, 0.0546, 0.927], ["Zr", 0.2608, 0.4688, 0.9031], ["O", 0.241, 0.2885, 0.005], ["O", 0.086, 0.1162, 0.7454], ["O", 0.3576, 0.0595, 0.0704], ["O", 0.513, 0.3115, 0.4182], ["Zr", 0.4125, 0.6815, 0.4392], ["O", 0.9778, 0.7612, 0.0787], ["O", 0.6114, 0.0501, 0.0939], ["Zr", 0.9516, 0.7565, 0.2696], ["O", 0.1058, 0.046, 0.0242], ["O", 0.5049, 0.2475, 0.0112], ["O", 0.9473, 0.3752, 0.3481], ["O", 0.2191, 0.3387, 0.3753], ["Al", 0.7322, 0.5558, 0.0404], ["O", 0.9244, 0.0969, 0.439], ["O", 0.5891, 0.0126, 0.7581], ["O", 0.0252, 0.3526, 0.9157], ["O", 0.8799, 0.6357, 0.411], ["O", 0.5664, 0.8047, 0.4809], ["O", 0.2984, 0.8212, 0.0845], ["O", 0.3435, 0.0736, 0.8369], ["Zr", 0.0644, 0.2363, 0.0607], ["O", 0.3952, 0.6387, 0.8975], ["O", 0.331, 0.2884, 0.5751], ["O", 0.7231, 0.3871, 0.0135], ["O", 0.3835, 0.2936, 0.2229], ["O", 0.7144, 0.5812, 0.6006], ["O", 0.1268, 0.6099, 0.9205]]}, "run_times": ["r²SCAN and HSE06 on the channel's crystal in our DFT code (8 atoms): 9 s on 16 vCPUs (AMD EPYC).", "melt, quench and vibrations of the glass with PET-MAD, 6 runs (103 atoms): 2,084 to 2,220 s each on 4 vCPUs (AMD EPYC).", "r²SCAN relaxation of the glass in our DFT code, 6 runs (103 atoms): 127 to 911 s each on 16 vCPUs (AMD EPYC, Intel Xeon).", "levels of the glass in our DFT code, once with HSE06 and twice with dielectric-dependent PBE0, 6 runs (103 atoms): 203 to 425 s each on 16 vCPUs (AMD EPYC, Intel Xeon).", "melt and quench of the insulator on the channel with PET-MAD, 10 runs (221 atoms): 503 to 1,249 s each on 16 vCPUs (AMD EPYC, Intel Xeon).", "r²SCAN relaxation of the stack in our DFT code, 10 runs (221 atoms): 75 to 328 s each on 16 vCPUs (AMD EPYC, Intel Xeon)."]}